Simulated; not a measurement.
{"step": "Ru(C2H5)* + H* → Ru* + C2H6*", "face": "Ru(10-15)", "about": "Part of a network of reactions for the thermal atomic layer deposition of Ru on itself. The slab was cut from the crystal at rev-vdW-DF2's lattice (a = 2.711, c = 4.276 Å), and is 7.2 Å thick, with its lowest 50% of atoms held. It has narrow (0001) terraces, between steps of both close-packed sorts. In rev-vdW-DF2's tests of this slab with Cl, CO and an adatom, a finer k-mesh than the energies' moved an energy of adsorption by up to 0.01 eV (0.6%), a wider cell (where the site was the same) by 0.01 eV (0.6%), and more held layers by 0.13 eV (7.0%), where the percentages are of those energies' mean size.", "method": "Plane-wave PAW DFT in our DFT code. rev-vdW-DF2 made the structures and vibrations, from starts that learned potentials proposed, and r²SCAN+rVV10, optB88-vdW and RPBE are single points on those structures. optB88-vdW is close kin to rev-vdW-DF2, so their agreement shows little, and RPBE has no dispersion, so it binds large fragments too weakly. A star marks what is adsorbed. Each fragment is alone in its cell on a clean face, where a film that grows is crowded and rough. Energies are electronic, with no zero-point energy unless they say so. The slab is Ru80, with its lowest 40 atoms held, in a cell of 1.35 nm² by 25 Å, with a dipole correction. Its k-mesh is 2×2 shifted for structures and 3×3 for energies, which are extrapolated from a Gaussian smearing of 0.2 eV. Each energy had a search for lower electronic states. rev-vdW-DF2's also tested for a magnet, and the other methods have spin only where it found one. Wavenumbers are with the slab held still, so by the reduced mass the stretch of a bond to one of its atoms is too low, by up to about half where that atom is much the lighter. Reactants and products are each at their lowest found, and apart, from runs that aren't among those timed here. Atoms count as bonded within 1.22 times the sum of their covalent radii plus 0.1 Å, and hollows of different stacking aren't told apart.", "search": "The learned potential PET-MAD began 18 scans and 40 guesses with the bonds half made, and refined the lowest, which it also tried at 24 other places. Another learned potential climbed from 32 copies of the lowest tops. DFT tried 3 of the lowest paths, and a lower one may exist. Moves between sites and conformers are taken to be faster than the step. One calculator jumped between all these structures, which is the likely cause of any warning on its trajectory's energy.", "known_errors": ["Against 15 barriers of small molecules on Ru, Rh, Ir and NiAl, derived from measurements (three are those of functionals that match molecular beams, one of them RPBE), the mean absolute error was 0.41 eV (46% of the mean size) in rev-vdW-DF2, 0.50 (55%) in r²SCAN+rVV10, 0.35 (39%) in optB88-vdW and 0.16 (18%) in RPBE. On average rev-vdW-DF2 put the 7 from the gas 0.56 eV (77%) too low, the 5 splittings on the surface 0.29 eV (31%) too low and the 3 recombinations 0.28 eV (22%) too high. In rev-vdW-DF2, 29 differences between them of over 0.2 eV (0.87 on average) were 58% off, and 86% had the right sign. So rev-vdW-DF2 missed our pass mark (0.2 eV and 25%, with differences under 50% off and 85% right in sign). RPBE met it. Trends between faces are barely tested. No measured case had a halogen, a precursor or a large ligand, or was on Mo or a silicide.", "In all 26 whole reactions that were checked against tabulated enthalpies (of metal halides, carbonyls and RuO₄), all four methods put the way from the gaseous precursor to the film too far uphill, by a mean 1.6 to 1.9 eV a molecule (47% to 57% of the mean size). Their spread doesn't show this error, and how it's shared among the steps is unknown.", "A random 162 steps were searched again on PET-MAD alone, about three times as hard and from another seed. In rev-vdW-DF2 its top was over 0.1 eV lower (about 14% of a typical barrier) in 24, and that much higher in 11. Only 10 of the lower ones were converged saddles that lead to the products, and those were at most 0.5 eV lower.", "As a test of the program alone, VASP made r²SCAN+rVV10 single points on the same structures for 1099 steps of smaller fragments without spin. Its barriers differed from our DFT code's by a mean 0.004 eV (0.6% of their mean size), and by at most 0.03."], "outcome": "The top is a saddle that was converged on DFT's forces, with a negative curvature along its mode. DFT relaxations from its two sides gave the structures before and after it. Those could stop at 0.05 eV/Å, so either may be a shelf and no true minimum.", "top_above_the_reactants_eV": {"rev-vdW-DF2": 1.23, "r²SCAN+rVV10": 1.41, "optB88-vdW": 1.13, "RPBE": 1.05, "range": "0.36 eV, 30% of their mean size (0.28 eV without RPBE)"}, "reaction_energy_eV": {"rev-vdW-DF2": 0.5, "r²SCAN+rVV10": 0.62, "optB88-vdW": 0.34, "RPBE": 0.24, "range": "0.38 eV, 89% of their mean size (0.28 eV without RPBE)", "signs": "agree"}, "rates": {"about": "By transition-state theory, at kT/h over the highest in free energy of the top and the two sides, with no tunnelling, diffusion or count of equivalent paths. Where two fragments meet, a constant is per site, and is to be multiplied by both coverages. The adsorbate's atoms vibrate harmonically on a rigid slab, with imaginary modes and those under 50 cm⁻¹ raised to that, which understates the entropy of what is loosely bound.", "°C": [200, 300, 400], "forward": {"rev-vdW-DF2_zero_point_change_to_the_top_eV": 0.02, "rev-vdW-DF2_prefactor_over_the_top_at_300_°C_per_s": "4.2e+13", "log10_rate_constant_per_s": {"rev-vdW-DF2": [0.3, 2.7, 4.3], "r²SCAN+rVV10": [-1.6, 1.1, 3.0], "optB88-vdW": [1.3, 3.5, 5.0], "RPBE": [2.2, 4.2, 5.7], "range": [3.8, 3.1, 2.7], "range_without_RPBE": [2.9, 2.4, 2.0]}}, "backward": {"rev-vdW-DF2_zero_point_change_to_the_top_eV": -0.14, "rev-vdW-DF2_prefactor_over_the_top_at_300_°C_per_s": "1.7e+12", "log10_rate_constant_per_s": {"rev-vdW-DF2": [6.0, 7.1, 7.9], "r²SCAN+rVV10": [5.4, 6.6, 7.5], "optB88-vdW": [5.3, 6.5, 7.4], "RPBE": [5.1, 6.4, 7.3], "range": [0.9, 0.7, 0.6], "range_without_RPBE": [0.7, 0.6, 0.5]}}}, "in_rev-vdW-DF2": {"apart": {"Ru(C2H5)*": "Ru to 5 Ru; C to 2 Ru", "H*": "H to 2 Ru", "Ru*": "Ru to 5 Ru", "C2H6*": "no bond to the slab"}, "along_the_path": {"before": {"eV_against_the_top_on_the_structures_mesh": -0.91, "parting_Ru1–C2_Å": 2.34, "forming_C2–H9_Å": 2.92, "bonded": "Ru to 5 Ru; C to 1 Ru; H to 3 Ru"}, "top": {"eV_against_the_top_on_the_structures_mesh": 0.0, "parting_Ru1–C2_Å": 2.85, "forming_C2–H9_Å": 1.45, "bonded": "Ru to 5 Ru; C to 1 Ru; H to 1 Ru"}, "after": {"eV_against_the_top_on_the_structures_mesh": -0.52, "parting_Ru1–C2_Å": 4.2, "forming_C2–H9_Å": 1.12, "bonded": "Ru to 5 Ru"}}, "at_the_top": {"bonds_to_the_slab_Å": {"Ru1–Ru(s)": [2.48, 2.49, 2.57, 2.62, 2.63], "C2–Ru(s)": [2.28], "H9–Ru(s)": [1.72]}, "own_bonds_Å": {"C2–H3": 1.1, "C2–H4": 1.14, "C2–C5": 1.52, "C5–H6": 1.1, "C5–H7": 1.1, "C5–H8": 1.1}, "bader_charge_e": -0.15, "bader_charges_e": {"Ru1": -0.01, "C2": -0.15, "H3": 0.04, "H4": -0.04, "C5": 0.04, "H6": 0.01, "H7": 0.01, "H8": 0.0, "H9": -0.04}, "work_function_eV": {"clean": 4.87, "with_it": 4.46}, "d_band_centre_of_the_bonded_atoms_when_clean_eV": -1.45, "largest_move_of_a_slab_atom_Å": 0.12, "wavenumbers_cm-1": "857i 48 75 117 132 141 166 188 224 360 527 653 932 957 1017 1190 1195 1321 1357 1426 1436 1701 2449 2927 2957 2994 3010", "structure_Å": "Ru1 0.00 0.00 0.54; C2 1.64 1.64 2.20; H3 0.99 2.36 2.72; H4 1.01 0.69 2.20; C5 2.93 1.37 2.96; H6 3.58 2.26 2.95; H7 3.49 0.54 2.52; H8 2.71 1.13 4.02; H9 1.85 2.71 1.24; Ru(s) 0.13 -1.42 -1.49; Ru(s) -0.16 1.43 -1.49; Ru(s) -2.26 -0.24 -0.68; Ru(s) 2.29 -1.11 -0.13; Ru(s) 2.00 1.60 -0.06"}}, "run_times": ["a search for a fragment's poses with the learned potential PET-MAD (88 atoms): 661 s on 16 vCPUs (Intel Xeon).", "a search for a step's saddles with the learned potential PET-MAD (89 atoms): 1,870 s on 16 vCPUs (AMD EPYC).", "rev-vdW-DF2 search for a saddle and its ends in our DFT code, with the learned potential PET-MAD choosing the steps, 2 runs (89 atoms): 926 to 3,337 s each on 16 vCPUs (AMD EPYC).", "rev-vdW-DF2 relaxation of a slab in our DFT code (80 atoms): 45 s on 16 vCPUs (AMD EPYC).", "rev-vdW-DF2 single point on a slab in our DFT code, with a search for lower electronic states, 3 runs (80 to 89 atoms): 31 to 526 s each on 16 vCPUs (AMD EPYC).", "r²SCAN+rVV10 single point on a slab in our DFT code, with a search for lower electronic states, 2 runs (80 to 89 atoms): 170 to 792 s each on 16 vCPUs (AMD EPYC, Intel Xeon).", "optB88-vdW single point on a slab in our DFT code, with a search for lower electronic states, 2 runs (80 to 89 atoms): 45 to 69 s each on 16 vCPUs (AMD EPYC).", "RPBE single point on a slab in our DFT code, with a search for lower electronic states, 2 runs (80 to 89 atoms): 39 to 159 s each on 16 vCPUs (AMD EPYC, Intel Xeon).", "searches for saddles and their ends with a learned potential, and not DFT (89 atoms): 36 s on one shared H100.", "rev-vdW-DF2 force constants of an adsorbate by finite differences in our DFT code, 2 runs (89 atoms): 596 to 992 s each on 16 vCPUs (AMD EPYC)."]}